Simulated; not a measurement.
{"material": "P-3m1 PtSe₂(0001) on P2₁/m PbTi₃O₇(001)", "family": "metals on semiconductors and insulators", "design": {"substrate": "PbTi3O7", "film": "PtSe2", "fit": 1}, "method": "One abrupt interface between two stoichiometric slabs in vacuum, at 0 K, with the film strained to the substrate. Indices are on the axes of each space group's standard setting. Each crystal was relaxed beforehand in r²SCAN+rVV10 in VASP. The learned potential PET-MAD ranked its faces and endings, and with D3 chose the arrangement, and but for magnetic metals and some other magnets set the film's thinning and inner displacements and each slab's far face, which DFT holds as they are. r²SCAN+rVV10 in our DFT code (PAW, 480 eV, dipole correction) relaxed up to 6 Å on each side of the interface, and the same atoms of each slab alone, for up to three pairs of endings. The values are those of the pair with the highest work of separation less the cost of its two cuts, which is the potential's less what the bare slabs gain in DFT. Band edges are those of the unstrained bulk crystals in HSE06, plus any spin–orbit shift from r²SCAN in VASP, lined up by the atoms' potentials in each slab's middle, and followed to the interface along any field there.", "check_against_measurements": {"summary": "The barriers were compared with published measurements on 249 pairs, whatever face was measured and with a pair's two barriers related by its measured gap, and were 0.45 eV off for electrons and 0.53 for holes (root mean square), with the largest misses on wide gaps. Their differences between two substrates under one metal beat predicting none, though for electrons only narrowly without the gaps of over 5 eV, but those between two metals on one substrate didn't: they were 0.44 eV off against 0.38, though 70% of those measured at 0.2 eV or more had the right sign. The works were compared with those of 62 pairs, mostly from liquid drops on ceramics or glass and then raised by 28% (the median by which the solid metals' calculated surface energies exceed their liquids' measured surface tensions), and were 0.76 J/m² too high on average, most of all on nitrides, SiC and diamond, and their differences were worse than predicting none (1.04 against 0.54 J/m²). The dipole is unchecked. Where two metals' barriers were calculated to differ by 0.65 eV or more, the measured difference was typically a third of that, so a ranking of metals is the calculation's, and may not hold in real contacts. The 25 electron barriers that were calculated at 0.6 eV or less, with 1.5 eV or more for holes, were 0.5 eV too low on average. About a fifth of the library was added after this comparison: most of its magnets, ordered alloys and semimetals, every crystal of over 24 atoms, and those with Pr, Nd or a noble gas. Eleven electron barriers with those metals, seven of them Cr's, were then 0.77 eV off, or 0.43 without Cr on BN, which was 2.2 eV too low. Three more were stopped unfinished.", "properties": {"electron barrier": {"bar": "missed, with an error in a change of substrate of 0.63 eV, against a bar of 0.40 and 1.31 for predicting no change", "least_change_taken_as_resolved": "0.65 eV"}, "hole barrier": {"bar": "missed, with an error in a change of substrate of 0.80 eV, against a bar of 0.40 and 1.71 for predicting no change", "least_change_taken_as_resolved": "0.8 eV"}}, "failed": {"a barrier's change between two metals on one substrate": "an error of 0.44 eV, against a bar of 0.40 and 0.38 for predicting no change", "work of separation": "an error in a change of 1.04 J/m², against a bar of 0.45 and 0.54 for predicting no change"}}, "known_limit": "Against measurements of liquid metals on crystals with a gap, this method's works of separation did worse than predicting no change. They are those of ideal, clean faces, and can be many times the measured ones, above all on diamond, SiC and nitrides.", "warnings": ["Nothing tests how far the two crystals would react in time, or whether this interface could be grown. Other faces, endings or oxygen contents can give very different values."], "caution": "Some of these results are doubtful; see the notes after them.", "substrate": {"formula": "PbTi3O7", "space_group": "P2_1/m", "lattice_lengths_A": [6.585, 3.808, 10.722], "face": "(001)", "cells_in_the_ending": 1, "outer_planes_before_relaxing": "O, TiO at 0.8 Å, O at 1.0 Å, Ti at 1.6 Å", "on_the_relaxed_bare_face": "each element's outermost atom lies at a depth of 0.0 Å for O, 0.7 Å for Ti and 5.8 Å for Pb", "hse06_gap_eV": 3.29, "r2scan_rvv10_gap_without_spin_orbit_coupling_eV": 2.32, "spin_orbit_coupling_included": true, "bare_ionisation_energy_eV": 7.19, "bare_electron_affinity_eV": 3.9}, "film": {"formula": "PtSe2", "space_group": "P-3m1", "lattice_lengths_A": [3.73, 3.73, 5.346], "face": "(0001)", "cells_in_the_ending": 1, "outer_planes_before_relaxing": "Se, Pt at 1.3 Å, Se at 2.6 Å", "on_the_relaxed_bare_face": "each element's outermost atom lies at a depth of 0.0 Å for Se and 1.3 Å for Pt", "note": "The lattice lengths are the unstrained crystal's, and the bare levels the strained film's.", "bare_work_function_eV": 4.99}, "fit": "2 cells of PtSe₂(0001) on 1 of PbTi₃O₇(001), with [11-20] along [010], in 25.1 Å² and 62 atoms; the film is strained by +2.1% and +1.9% in the plane and −2.9% along its normal", "values": {"electron_barrier_eV": 1.75, "hole_barrier_eV": 1.54, "work_of_separation_J_per_m2": 0.55, "shortest_distance_across_A": 2.79, "interface_dipole_eV": -0.66}, "standard_errors": {"electron_barrier_eV": 0.11, "hole_barrier_eV": 0.11, "interface_dipole_eV": 0.11}, "definitions": {"electron_barrier_eV": "The substrate's conduction edge less the Fermi level.", "hole_barrier_eV": "The Fermi level less the substrate's valence edge.", "work_of_separation_J_per_m2": "The energy to part the interface into two relaxed slabs, with the film still strained.", "shortest_distance_across_A": "The shortest distance between an atom of the substrate and one of the film.", "interface_dipole_eV": "How far joining raises the film's levels against the substrate's, from where a common vacuum level puts them.", "standard_errors": "Rough allowances for tied endings, a field in a slab, charge in r²SCAN's bands or a semimetal's gap on the k-mesh. They aren't statistical, and leave out the method's own error."}, "search": ["the learned potential PET-MAD, with D3's dispersion, relaxed 32 placings of 2 pairs of endings, and has a work of separation of 0.56 J/m² for this one", "PbTi₃O₇ ends, before relaxing and in one cell of its face, in O, TiO at 0.8 Å, O at 1.0 Å, Ti at 1.6 Å", "PtSe₂ ends, before relaxing and in one cell of its face, in Se, Pt at 1.3 Å, Se at 2.6 Å"], "other_endings": ["in the same DFT with PbTi₃O₇ ending in PbO, TiO at 0.9 Å, O at 1.3 Å, O₂ at 2.5 Å, which ranks 0.17 J/m² behind: electron barrier 1.97 eV, hole barrier 1.31 eV, dipole +0.22 eV and work of separation 0.37 J/m², with a bare ionisation energy of 6.09 eV for PbTi₃O₇ and Se–O nearest across (its joined cell's furthest atom, of Pb, moved 0.66 Å)"], "bonding": "shortest distance across 2.79 Å (Se–Ti, the film's atom first); contacts within 1.17 times their covalent radii and 0.7 Å of both atoms' shortest: Se–Ti 4.0 per nm² at 2.79 Å", "structure": {"cell_A": [[3.808, 0.0, 0.0], [0.0, 6.585, 0.0], [0.0, 0.0, 50.4]], "symbols": "O Pb Ti O O O O Ti Pb O O Ti O O Ti O O Ti O O Ti O O Pb Ti O O O O Ti Pb O O Ti O O Ti O O Ti O O Ti O Se Pt Se Se Pt Se Se Pt Se Se Pt Se Se Pt Se Se Pt Se", "substrate_atoms": 44, "positions_from_the_learned_potential_A": [[2.85, 1.17, 7.65], [0.95, 2.67, 7.91], [2.85, 6.39, 8.86], [0.95, 6.57, 9.15], [2.85, 4.56, 8.81], [0.95, 2.52, 10.22], [2.85, 0.56, 10.68], [0.95, 0.78, 10.94], [2.85, 3.82, 11.06], [0.95, 5.47, 11.66], [0.95, 1.13, 12.84], [0.95, 5.73, 13.46], [0.95, 3.81, 13.75], [2.86, 5.81, 13.86], [0.95, 2.18, 14.43], [2.86, 1.92, 14.89], [0.95, 0.09, 15.34], [2.86, 6.42, 15.8], [0.95, 2.79, 16.36], [2.86, 4.78, 16.48], [2.86, 2.87, 16.77], [2.86, 0.89, 17.39], [2.86, 3.15, 18.56], [0.95, 4.88, 18.81], [2.86, 1.28, 19.35], [0.95, 1.48, 19.63], [2.86, 6.07, 19.83], [0.95, 4.05, 21.0], [2.86, 2.05, 21.2], [0.95, 2.26, 21.49], [2.86, 5.24, 22.02], [0.95, 0.38, 22.27], [0.95, 2.61, 23.44], [0.96, 0.64, 24.08], [0.95, 5.31, 24.28], [2.85, 0.68, 24.52], [0.95, 3.69, 24.97], [2.85, 3.54, 25.4], [0.95, 1.56, 25.95], [2.86, 1.23, 26.5], [0.95, 4.31, 26.89], [2.86, 6.24, 27.28], [2.85, 4.27, 27.2], [2.86, 2.55, 27.85], [2.87, 2.39, 42.75], [0.96, 3.49, 41.48], [0.96, 1.29, 40.24], [2.87, 2.4, 37.57], [0.96, 3.49, 36.31], [0.96, 1.3, 35.05], [2.87, 2.38, 32.42], [0.96, 3.47, 31.18], [0.96, 1.27, 29.93], [0.96, 5.68, 42.75], [2.86, 0.2, 41.48], [2.86, 4.58, 40.24], [0.96, 5.69, 37.57], [2.86, 0.2, 36.31], [2.87, 4.59, 35.05], [0.96, 5.68, 32.46], [2.87, 0.2, 31.19], [2.87, 4.6, 29.98]], "relaxed_positions_A": [[2.85, 1.17, 7.65], [0.95, 2.67, 7.91], [2.85, 6.39, 8.86], [0.95, 6.57, 9.15], [2.85, 4.56, 8.81], [0.95, 2.52, 10.22], [2.85, 0.56, 10.68], [0.95, 0.78, 10.94], [2.85, 3.82, 11.06], [0.95, 5.47, 11.66], [0.95, 1.13, 12.84], [0.95, 5.73, 13.46], [0.95, 3.81, 13.75], [2.86, 5.81, 13.86], [0.95, 2.18, 14.43], [2.86, 1.92, 14.89], [0.95, 0.09, 15.34], [2.86, 6.42, 15.8], [0.95, 2.79, 16.36], [2.86, 4.78, 16.48], [2.86, 2.87, 16.77], [2.86, 0.89, 17.39], [2.86, 3.15, 18.56], [0.95, 4.88, 18.81], [2.86, 1.28, 19.35], [0.95, 1.48, 19.63], [2.86, 6.07, 19.83], [0.95, 4.05, 21.0], [2.86, 2.05, 21.2], [0.95, 2.26, 21.49], [2.86, 5.24, 22.02], [0.95, 0.38, 22.27], [0.95, 2.62, 23.44], [0.95, 0.65, 24.09], [0.95, 5.31, 24.29], [2.86, 0.69, 24.52], [0.95, 3.7, 24.98], [2.86, 3.54, 25.41], [0.95, 1.57, 25.95], [2.86, 1.23, 26.5], [0.95, 4.3, 26.91], [2.86, 6.24, 27.28], [2.85, 4.27, 27.21], [2.86, 2.53, 27.85], [2.86, 2.36, 42.75], [0.96, 3.46, 41.49], [0.96, 1.27, 40.24], [2.86, 2.37, 37.58], [0.96, 3.47, 36.32], [0.96, 1.27, 35.05], [2.87, 2.39, 32.44], [0.96, 3.48, 31.19], [0.96, 1.28, 29.92], [0.96, 5.66, 42.75], [2.86, 0.17, 41.49], [2.86, 4.56, 40.24], [0.96, 5.66, 37.58], [2.86, 0.18, 36.32], [2.86, 4.56, 35.05], [0.96, 5.69, 32.48], [2.87, 0.21, 31.21], [2.86, 4.61, 29.98]], "largest_force_eV_per_A": 0.019}, "notes_on_the_results": {"warnings": ["PtSe₂ has few states at its Fermi level, which its faces, strain or doping can therefore move, and it's calculated without spin–orbit coupling. On this k-mesh its slab shows a gap of 0.22 eV, within which that level is unsure, and the standard errors allow half of it.", "The calculated cell of PtSe₂ differs in shape from its measured one by over 5%, so the fit and the strains may not be the real crystal's."]}, "run_times": ["structure search with the learned potential PET-MAD and D3 (62 atoms): 235 s on 16 vCPUs (AMD EPYC).", "r²SCAN+rVV10 potentials and edges of a bulk crystal in our DFT code (22 atoms): 18 s on 16 vCPUs (AMD EPYC).", "HSE06 band edges of a bulk crystal in our DFT code (22 atoms): 10 s on 60 vCPUs (AMD EPYC).", "r²SCAN+rVV10 relaxation of a slab in our DFT code, 5 runs (18 to 62 atoms): 17 to 153 s each on 16 vCPUs (AMD EPYC, Intel Xeon).", "r²SCAN+rVV10 single point of a slab in our DFT code, 2 runs (62 atoms): 239 to 355 s each on 60 vCPUs (Intel Xeon).", "r²SCAN+rVV10 single point of a slab in our DFT code, 3 runs (18 to 44 atoms): 56 to 162 s each on 16 vCPUs (AMD EPYC, Intel Xeon)."]}